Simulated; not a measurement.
{"film": "amorphous In–Ga oxide (In:Ga = 1:5)", "defect": "one added H", "method": "Plane-wave PAW DFT in VASP 6.6.1, with the potentials In_d, Ga_d_GW, Zn, O and H, at 450 eV, in a periodic amorphous cell of about 72 metal atoms, made self-consistent at the one k-point (¼, ¼, ¼). Each run begins with a rough one in PBEsol, which in a charged cell gives a BRMIX warning, as it starts from neutral atoms. Every run is a single point at a structure that r²SCAN relaxed in our DFT code, in a cell that a learned potential had quenched. A defect's structure is a minimum from a search about one site. It needn't be the lowest there, nor its charge the stable one. The cell has one defect for about 100 O, and a uniform background cancels any charge. Its O are matched to the perfect film's by the least movement, which also names any vacant site, and a distance from the defect is from the nearest of that site and its H. r²SCAN and LAK are meta-GGAs, and HSE06 is a screened hybrid. A shift is a core electron's binding energy, as XPS sees it, less its element's mean in the perfect cell. An initial-state shift has no hole, and is that of the depth of r²SCAN's 1s level, for the metals too. A shift with the hole comes from the cost in total energy of taking an electron from one atom's O 1s, In 3d, Ga 2p or Zn 2p shell and out of the cell, while the valence electrons relax, without spin, and the atoms and the other core electrons are held. That cost less the 1s level's depth is set against its mean over eight O, or two atoms of that metal, drawn at random from the perfect cell, and the difference is added to the initial-state shift. A defect's cell is aligned with the perfect one on the levels of the half of the atoms that lie furthest from the defect. The atoms described are any hydroxyl's O, the nearest metal to any H on metal and, where electrons are trapped, the nearby metal or pair of metals whose spheres gain most s electrons in r²SCAN. Beside an H, those must also match the metals that hold the electrons in our DFT code. If that leaves no O or no metal, the most changed one is added, which is that within 4 Å whose 1s level the defect moves most, up or down. In, Ga and Zn count as bonded to O within 2.65, 2.35 and 2.5 Å, and to H within 2.45, 2.2 and 2.25, and H to O within 1.3.", "film's_making": "The film is modelled by 8 cubic, periodic and stoichiometric cells of 180 atoms, with no surface and no hydrogen of their own. A learned potential cooled each from a melt, at 10 K/ps from 1,900 to 700 K, at no pressure. r²SCAN relaxed the cells to zero pressure, though a cube keeps a shear stress of about 1 GPa, and aged them: it put a vacancy (neutral, and +2) or a proton at each O, or a hydride beside each metal atom, relaxed, undid that and relaxed again, and kept any form that was over 0.04 eV lower with no O–O or metal–metal bond. A wider search can still find lower ones. A sputtered or ALD film isn't made so, and its structure may differ.", "known_errors": "An initial-state shift can have the wrong sign beside a defect: in our first 450 or so defects, r²SCAN's hole added 0.4 to 1.0 eV at a hydroxyl, and took 0.3 to 1.0 eV from a metal with trapped electrons, 0.2 ± 0.1 from a hydride's metal and 0.1 ± 0.2 from an O beside a vacancy. Beside a charged defect that was alone, with no free carriers, the shifts would be roughly 0.2 eV higher for each positive charge and lower for each negative one, which can be 100% of them, and that isn't added. The few drawn atoms leave the zero of the shifts with a hole unsure by about 0.04 eV, or 8% of a shift of 0.5 eV. In five defects' cells, a cutoff of 600 eV or four k-points moved r²SCAN's shifts by at most 0.01 eV, or 2% of their mean size. Between gases, such shifts were within about 5% of those of PySCF with all electrons, though each metal had only two or three gases. No larger cell was tried, and no second code has repeated a film.", "lab_check": "Against hydroxyls' measured O 1s shifts in eight crystalline hydroxides and oxyhydroxides, r²SCAN's were 14% (0.16 eV) off on average, mostly too small, which passes our bar of 25%. LAK's and HSE06's were 12% off. In amorphous InGaZnO₄, ZnGa₂O₄ and ZnAl₂O₄, seven separations of O 1s from a metal's line, less the same in that metal's own oxide, were 92% (0.23 eV) off in r²SCAN, which misses that bar, though the sources themselves scatter by 0.1 to 0.3 eV. The shifts of metal–metal bonds in GaSe and InSe had the right sign and were 33% too small, but are too few for a test. No shift at a vacancy or a hydride was checked.", "series": "XPS shifts: added H atoms in amorphous In–Ga oxide (In:Ga = 1:5)", "cell": {"name": "cell 2, site 84", "atoms_with_no_defect": "In12 Ga60 O108", "side_Å": 12.98, "film's_density_g/cm³": 5.5}, "charge": "+1", "hydrogen_is": "a hydroxyl", "atoms_within_4_Å_of_the_defect_or_described_below,_by_their_numbers_in_this_cell,_xyz_in_Å": "H 180: 0.00 0.00 0.00; O 158: 0.65 -0.76 0.08; O 149: -1.13 1.30 -0.14; Ga 22: 0.41 -0.95 2.02; Ga 58: 2.36 -0.13 -0.50; O 156: -1.28 -0.32 2.08; Ga 25: -1.74 0.66 -1.74; O 122: 2.11 1.70 -0.54; O 84: 1.35 0.93 2.32; In 0: -0.09 3.08 0.05; O 91: -0.33 0.98 -2.95; O 90: -2.05 -1.15 -2.07; In 5: -0.38 -2.50 -2.03; In 10: -2.53 1.33 1.58; O 137: -1.06 -3.18 -0.19; O 178: 3.36 -0.64 0.92; O 167: 2.82 -0.94 -2.07; O 160: -0.09 -2.92 2.17; O 173: -0.88 2.68 2.34; O 143: 1.40 -3.41 -1.04; Ga 60: 0.60 -3.81 0.68; O 133: -3.88 0.68 0.00; O 83: 1.78 -1.46 3.20", "atoms": [{"line": "O 1s of atom 158", "is": "a hydroxyl's O", "neighbours_(and_how_many_O_each_metal_has)": "Ga at 1.91 Å (4 O), Ga at 1.97 Å (5 O); H at 0.999 Å", "from_the_defect_Å": 1.0, "in_the_perfect_film": "Ga at 1.84 Å (4 O), Ga at 1.87 Å (5 O), In at 2.39 Å (6 O)", "moved_from_there_Å": 0.32, "initial-state_shift_in_r²SCAN_eV": 1.09, "of_which_the_change_from_the_perfect_film_eV": 1.39, "shift_with_the_hole_eV": {"r²SCAN": 1.59, "LAK": 1.7, "HSE06": 1.61}}, {"line": "Ga 2p of atom 58", "is": "the most changed metal within 4 Å", "neighbours": "O at 1.81, 1.82, 1.85 and 1.91 Å; nearest metal Ga at 3.17 Å", "from_the_defect_Å": 2.41, "in_the_perfect_film": "O at 1.84, 1.84, 1.85 and 1.87 Å; nearest metal Ga at 3.06 Å", "moved_from_there_Å": 0.11, "initial-state_shift_in_r²SCAN_eV": -0.06, "of_which_the_change_from_the_perfect_film_eV": 0.34, "shift_with_the_hole_eV": {"r²SCAN": -0.01, "LAK": -0.04, "HSE06": -0.01}}], "other_atoms_within_4_Å": {"columns": "the atom (and its neighbours), its distance from the defect in Å, its initial-state shift in r²SCAN, and the change in that from the perfect film, in eV", "rows": ["O 149 (In2Ga) 1.73 0.27 0.44", "Ga 22 (5 O) 2.27 0.30 0.33", "O 156 (In2Ga) 2.46 -0.52 0.13", "Ga 25 (4 O) 2.55 0.17 0.14", "O 122 (InGa2, was In2Ga2) 2.76 0.11 0.08", "O 84 (In2Ga2) 2.84 -0.01 0.15", "In 0 (5 O, was 6 O) 3.08 0.24 0.18", "O 91 (Ga3) 3.13 0.35 0.02", "O 90 (InGa2) 3.13 0.45 0.07", "In 5 (5 O, was 6 O) 3.24 0.08 0.18", "In 10 (6 O) 3.26 -0.06 0.25", "O 137 (InGa2) 3.36 -0.67 0.19", "O 178 (Ga2, was Ga3) 3.54 -0.41 0.09", "O 167 (InGa2) 3.62 0.21 0.13", "O 160 (Ga3) 3.64 0.11 0.22", "O 173 (In3Ga) 3.67 0.13 0.23", "O 143 (In2Ga2) 3.83 0.15 0.17", "Ga 60 (5 O) 3.91 0.05 0.09", "O 133 (In2Ga) 3.94 0.04 0.16", "O 83 (Ga3) 3.94 0.20 0.16"]}, "initial-state_shifts_in_r²SCAN_of_the_cell's_107_O_other_than_a_hydroxyl's": {"mean_change_from_the_perfect_film_of_the_14_within_4_Å_eV": 0.16, "greatest_eV": {"here": 1.11, "at_the_same_sites_in_the_perfect_film": 1.13}, "number_over_+0.8_eV": {"here": 2, "at_the_same_sites_in_the_perfect_film": 2}}, "rough_addition_to_the_shifts_beside_the_defect_if_it_were_alone,_with_no_background_or_free_carriers,_as_a_point_charge_in_the_film's_calculated_static_permittivity_eV": 0.22, "mean_seconds_for_one_hole_on_16_vCPUs,_with_the_last_two_starting_from_r²SCAN's_orbitals": {"the start in PBEsol": 240, "r²SCAN": 366, "LAK": 489, "HSE06": 2554}, "run_times": ["r²SCAN ground state, with core levels and field gradients, in VASP, 2 runs (180 to 181 atoms): 622 to 780 s each on 16 vCPUs (AMD EPYC, Intel Xeon).", "single points with a core hole in r²SCAN, then LAK, then HSE06, in VASP, 2 runs (181 atoms): 3,570 to 3,729 s each on 16 vCPUs (AMD EPYC, Intel Xeon).", "LAK ground state, with core levels and field gradients, in VASP (181 atoms): 952 s on 16 vCPUs (AMD EPYC).", "HSE06 ground state, with core levels and field gradients, in VASP (181 atoms): 2,807 s on 16 vCPUs (Intel Xeon)."]}